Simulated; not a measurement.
{"formula": "La2Ni4Ge3As", "space_group": "P4mm", "property": "Bader charges", "method": {"name": "r²SCAN, with Bader's analysis of the density", "program": "our DFT code", "known_error": "In our tests on over 100 crystals, our DFT code's and VASP's mean charges of an element differed by 0.01 e in the median, and by about 0.3 e at most, in perchlorates, where our DFT code's match a calculation with all the electrons."}, "notes": ["Sites are numbered by element in the order of the structure's list, and are given only where an element's atoms differ by 0.05 e or more.", "A Bader charge is not an oxidation state: in a salt it's usually smaller, and in an alloy it also counts how the atoms share the space.", "Our own script averages the atoms' charges, and gives any maximum of the density on a bond between two like atoms of a non-metal or metalloid to those atoms.", "Electrons between the atoms, as in an electride, count as an atom's unless the density has a maximum there."], "structure": {"cell": {"a": 4.167, "c": 9.957}, "sites": [["La", "1a", 0, 0, 0], ["La", "1b", 0.5, 0.5, 0.4968], ["Ni", "2c", 0.5, 0, 0.248], ["Ni", "2c", 0.5, 0, 0.749], ["Ge", "1a", 0, 0, 0.3646], ["Ge", "1a", 0, 0, 0.6338], ["Ge", "1b", 0.5, 0.5, 0.8585], ["As", "1b", 0.5, 0.5, 0.1333]], "relaxed_in": "r²SCAN", "starting_structure": "a calculated one, made by putting other elements into a structure from the Materials Project or the Crystallography Open Database and relaxing it with the learned potential PET-OMat"}, "values": {"mean_charges_e": {"La": 1.55, "Ni": -0.26, "Ge": -0.43, "As": -0.78}, "charges_of_unlike_sites_e": {"Ni1": -0.19, "Ni2": -0.32, "Ge1": -0.46, "Ge2": -0.46, "Ge3": -0.37}, "mean_basin_volumes_Å3": {"La": 20.9, "Ni": 13.9, "Ge": 18.5, "As": 20.2}}, "ground_state": {"method": "r²SCAN", "program": "our DFT code", "energy_above_hull_meV_per_atom": 43, "magnetic_order": "none"}, "run_times": {"this_property": ["Our DFT code, r²SCAN single point with Bader charges (10 atoms, 576 k-points): 53 s on 4 vCPUs (AMD EPYC)."]}}